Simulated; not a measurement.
{"formula": "Na2H2P2O7·6H2O", "space_group": "C2/c", "property": "spin–orbit splittings at the band edges", "method": {"name": "r²SCAN with spin–orbit coupling", "program": "dft", "known_error": "In our tests on 11 semiconductors with no atom heavier than tellurium, r²SCAN's split-off energies were typically 5% under the measured ones (in Carrier and Wei, arXiv:cond-mat/0403409), while its gaps are usually too narrow, and its spin splittings have had only one test against measurement (Sakano et al., arXiv:1205.3005)."}, "notes": ["The bands, and so the gap, were made self-consistent with spin–orbit coupling, with no atom moved.", "The crystal has an inversion, which with time reversal keeps every level twofold, so no band's spins are split.", "The remaining notes are on the crystal's structure and ground state.", "The gap in r²SCAN+rVV10 is typically 20 to 30% too narrow, by our tests."], "values": {"r²SCAN_gap_without_the_coupling_eV": 6.11, "r²SCAN_gap_with_the_coupling_eV": 6.11, "valence_top_at": "Γ", "conduction_bottom_at": "Γ", "valence_spin_splitting_meV": 0, "valence_spin_splitting_coefficient_α_eV_Å": 0, "conduction_spin_splitting_meV": 0, "conduction_spin_splitting_coefficient_α_eV_Å": 0}, "structure": {"cell": {"a": 13.879, "b": 6.814, "c": 13.159, "beta": 117.34}, "sites": [["Na", "8f", 0.237, 0.1194, 0.2307], ["H", "8f", -0.0029, 0.0127, 0.8861], ["H", "8f", 0.0304, 0.3134, 0.6564], ["H", "8f", 0.0564, 0.1688, 0.98], ["H", "8f", 0.16, 0.1196, 0.8776], ["H", "8f", 0.1782, 0.2315, 0.5553], ["H", "8f", 0.2126, 0.3771, 0.4025], ["H", "8f", 0.217, 0.4281, 0.0674], ["P", "8f", -0.003, 0.3685, 0.3606], ["O", "4e", 0, 0.2742, 0.25], ["O", "8f", 0.0379, 0.1362, 0.8997], ["O", "8f", 0.0622, 0.215, 0.1077], ["O", "8f", 0.074, 0.4414, 0.6848], ["O", "8f", 0.1106, 0.4175, 0.4477], ["O", "8f", 0.2223, 0.1166, 0.862], ["O", "8f", 0.229, 0.1493, 0.618]], "relaxed_in": "r²SCAN+rVV10", "starting_structure": "a calculated one from the Materials Project"}, "ground_state": {"method": "r²SCAN+rVV10", "program": "dft", "energy_above_hull_meV_per_atom": 3, "magnetic_order": "none"}, "notes_on_the_results": {"notes": ["Without the coupling, neither edge is a threefold level that lies clear of the other bands, so no split-off energy is given."]}, "run_times": {"this_property": ["r²SCAN single point, 2 runs (62 atoms): 8 s (25 k-points) and 17 s (81 k-points) on 16 vCPUs (AMD EPYC).", "r²SCAN single point with band energies, 2 runs (62 atoms, 25 k-points): 10 s (bands at 5 k-points) and 25 s (bands at 54 k-points) on 16 vCPUs (AMD EPYC).", "r²SCAN+SOC single point with band energies (62 atoms, 25 k-points, with a search for the band edges over many further k-points): 34 s on 16 vCPUs (AMD EPYC).", "Together these used 25 vCPU-minutes."]}}